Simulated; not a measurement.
{"formula": "Sm3CoAlS7", "space_group": "P6_3", "property": "refractive index and optical absorption", "method": {"name": "r²SCAN by independent particles, moved to HSE06's gap, without excitons, local fields, phonons or spin–orbit coupling", "program": "our DFT code", "known_error": "We have no test on magnets or with 4f electrons held in the core, and in our tests on 54 other crystals with direct gaps over 1.2 eV, it missed the refractive index measured below the gap by 3% on average."}, "notes": ["HSE06 can open a false gap in a magnetic chalcogenide, pnictide or intermetallic compound of V, Cr, Fe, Co or Ni that is really a metal, or make a real gap far too wide: in one of our tests three times the measured one.", "The onsets share the error of HSE06's gap. In our tests on 44 magnetic insulators of 3d metals, HSE06 missed the measured gap, mostly an edge of absorption, by 0.7 eV on average, and was usually too wide.", "The remaining notes are on the crystal's structure and ground state.", "Sm is calculated as trivalent, with its 4f electrons held in the core, so their moment and levels are left out. Its PAW file is pslibrary's, regenerated with an added f projector that was set by agreement with VASP.", "Sm's empty 4f level may really lie below the conduction band, and narrow the gap.", "r²SCAN can choose the wrong magnetic order, or give one to a crystal that really has none."], "caution": "Some of these results are doubtful; see the notes after them.", "structure": {"cell": {"a": 9.764, "c": 6.179}, "sites": [["Sm", "6c", 0.1548, 0.3769, 0], ["Co", "2a", 0, 0, 0.3199], ["Al", "2b", "1/3", "2/3", 0.4243], ["S", "2b", "1/3", "2/3", 0.7845], ["S", "6c", 0.0988, 0.2323, 0.5857], ["S", "6c", 0.0928, 0.5698, 0.2755]], "relaxed_in": "r²SCAN", "starting_structure": "a calculated one from the Materials Project"}, "values": {"refractive_index_at_long_wavelengths": 2.49, "electronic_permittivity": 6.19, "refractive_index_at_589_nm": 2.72, "refractive_index_at_589_nm_by_polarisation": {"across c": 2.58, "along c": 3.01}, "birefringence_at_long_wavelengths": 0.083, "birefringence_at_589_nm": 0.434, "abbe_number": null, "onset_of_direct_absorption_at_1_per_μm_eV": 2.18, "onset_above_band_gap_eV": 0.22, "onset_of_direct_absorption_at_10_per_μm_eV": 3.46, "direct_absorption_at_589_nm_per_μm": 0.45, "efficiency_of_an_ideal_solar_cell_0.5_μm_thick_by_direct_absorption_percent": 18.2}, "ground_state": {"method": "r²SCAN", "program": "our DFT code", "energy_above_hull_meV_per_atom": 16, "magnetic_order_without_4f_moments": "antiferromagnetic", "kind_of_order_is_decided_in_this_method": false}, "notes_on_the_results": {"notes": ["Every transition is moved up by 1.23 eV, which makes the least direct gap 1.96 eV, as in HSE06. That is also its band gap.", "The transition across r²SCAN's least direct gap is forbidden or nearly so: its Kane energy 2|p|²/m is under 0.01 eV. The first transition at that point whose mean Kane energy is 1 eV or more lies 2.70 eV higher.", "Some polarisation reaches 1 per μm at 2.00 eV, and at 2.35 eV all of them do, a spread of 0.35 eV. By axis, it is first reached at 2.02 eV across c and 2.16 eV along c. In between, the strongest absorption falls back to 0.49 per μm, at 2.14 eV.", "Up to 9 eV, the mean ε₂, smoothed, has peaks of 1.4 at 2.3 eV and 10 at 7.1 eV.", "Light of 589 nm lies above the direct gap, so the index there is the real part of a complex one, which we haven't tested and which can change fast with the wavelength. The mean index doesn't rise from 656 nm to 486, where it is 2.64 and 2.57, so it has no Abbe number.", "The mean indices, the absorption, its onsets and the efficiency are from n and k averaged over the three principal polarisations, whose permittivities are the eigenvalues of the complex tensor. The electronic permittivity is the mean of those eigenvalues in the static limit, and so needn't be the mean index squared. At 589 nm the three polarisations have indices of 2.57, 2.59 and 3.01, and coefficients 4πk/λ of 0.21, 0.79 and 0.34 per μm. Where the polarisations differ much, a real film or powder can be far from their mean, depending on its grains' size and orientation.", "Sunlight (AM1.5G) offers 15.5 mA/cm² above the band gap of 1.96 eV, of which a film 500 nm thick on a mirror, with no reflection at its front, absorbs 12.0. With only the radiative loss of a perfect absorber with that gap, a film's efficiency would be 18.2%. That is as uncertain as the absorption near the edge.", "The shift exceeds the gap that it corrects, so the strength of the absorption near the edge is uncertain. Where that absorption is strong, the index is uncertain too, even at long wavelengths. In a magnet one shift for all transitions is crude, and those within an ion's own shell, which colour many such crystals, are missing. Its magnetic order, with its orbitals, has less symmetry than the given structure, and so adds to any difference between polarisations. Domains, or warmth, would average that part out. The 4f electrons of Sm are held in the core, so every transition from or to them is missing, and the real crystal can absorb light below these onsets.", "The order of its spins splits polarisations that the given structure makes alike, so the spread of the onsets is unsure, and the birefringence may owe something to that order.", "The remaining notes are on the crystal's structure and ground state.", "In its magnetic order, a distortion shifts atoms by up to 0.02 Å, which is averaged out in the structure that is given.", "Without a U, the gap in r²SCAN of a compound with moments on an open d shell can be several times too narrow."]}, "run_times": {"this_property": ["Our DFT code, HSE06 single point with band energies (48 atoms, 6 k-points, bands at 6 k-points, spin-polarised): 33 min on 32 vCPUs (AMD EPYC).", "Our DFT code, r²SCAN single point with independent-particle optics, 2 runs (48 atoms, 48 k-points, spin-polarised): 15 min (1 k-point for the optics, 147 empty bands) and 2.5 h (272 empty bands) on 16 vCPUs (AMD EPYC).", "Together these used 62 vCPU-hours."]}}